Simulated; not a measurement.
{"formula": "HoInTe2", "space_group": "R-3m", "property": "optical response and colour of a metal", "method": {"name": "r²SCAN+rVV10", "program": "our DFT code", "known_error": "In our tests on 21 metals, its reflectance near 633 nm missed the measured one by 4 percentage points in the median, but by 19 to 28 in copper, TiN and AuAl₂, and in an earlier test by 38 in VN."}, "notes": ["The spectrum is that of independent particles, without local fields or spin–orbit coupling. The free electrons' damping isn't calculated, but taken as 0.1 eV. The transitions between bands are smeared by 0.1 eV, and their lifetimes, which would smooth peaks and dips, are left out.", "A reflectance is a flat surface's at normal incidence, and the colour is that of its mirror reflection in daylight. They and ε are means over polarisations. The film is free-standing and has that mean ε, and the sunlight is AM1.5G. The sphere is far smaller than the wavelength, and a value for a range is a mean over photon energy.", "The 4f electrons of Ho are held in the core, so every transition from or to them is missing.", "The remaining notes are on the crystal's structure and ground state.", "Ho is calculated as trivalent, with its 4f electrons held in the core, so their moment and levels are left out. Its PAW file is pslibrary's, regenerated with an added f projector that was set by agreement with VASP.", "The ground state's values with spin–orbit coupling are our DFT code's without it, plus the changes that VASP finds in r²SCAN, since our DFT code can't add it with our PAW files that hold 4f electrons in the core."], "caution": "Some of these results are doubtful; see the notes after them.", "structure": {"cell": {"a": 4.347, "c": 24.078}, "sites": [["Ho", "3a", 0, 0, 0], ["In", "3b", 0, 0, 0.5], ["Te", "6c", 0, 0, 0.2601]], "relaxed_in": "r²SCAN+rVV10", "starting_structure": "a calculated one, made by putting other elements into a structure from the Materials Project or the Crystallography Open Database and relaxing it with the learned potential PET-OMat"}, "values": {"unscreened_plasma_energy_of_free_electrons_eV": null, "polarisation_of_plasmon_and_onset": "none, as they are those of the mean ε", "lowest_plasmon_eV": null, "interband_onset_eV": 1.68, "reflectance_percent": {"450 nm": 48, "550 nm": 39, "633 nm": 36, "650 nm": 36}, "permittivity_at_633_nm": {"ε1": 16, "ε2": 2.4}, "interband_ε2": {"0.5 eV": 0.0, "0.75 eV": 0.01, "1 eV": 0.0, "1.25 eV": 0.04, "1.5 eV": 0.2, "2 eV": 2.4, "3 eV": 24, "5 eV": 12}, "colour_CIELAB": {"L*": 69, "a*": 1, "b*": -9, "C*": 9}, "sunlight_absorbed_by_an_opaque_piece_percent": 64, "daylight_through_a_10_nm_film_percent": 44, "width_of_hyperbolic_range_eV": 0.0, "absorption_of_a_small_sphere_in_water_um2_per_um3": {"400 to 700 nm": 3.4, "700 to 1350 nm": 0.14}, "mean_interband_ε2_from_800_to_2500_nm": 0.04}, "ground_state": {"method": "r²SCAN+rVV10", "program": "our DFT code", "energy_above_hull_meV_per_atom": 21, "magnetic_order_without_4f_moments": "none"}, "notes_on_the_results": {"notes": ["In this method it is a semimetal, whose few free carriers depend on how the Fermi level is smeared. Their plasma energy comes out about 0.3 eV (0.2 across c and 0.3 along c), which is too rough to count as a value, and the plasmon gets none either.", "Up to 8 eV, the mean ε₂ of the transitions between bands has local peaks of 24 at 3.0 eV, 19 at 3.9 eV and 3.4 at 7.3 eV. It first reaches 1 at 1.68 eV.", "At 633 nm, depending on the polarisation, it reflects 35% across c and 39% along c, a contrast of 4 points.", "The absorption of a small sphere of it in water has no strong, clear peak between 0.5 and 5 eV, but rises to 43 μm² per μm³ by 5 eV. The sphere's plasmon needs ε₁ near −3.5 and a small ε₂.", "From 4.09 eV to 4.21 eV, ε₁ is negative for one polarisation and positive for another. But to count as hyperbolic it has to be larger in size than ε₂ in both, and no such range is 0.05 eV wide. Within that stretch it comes nearest at 4.14 eV, where ε is 0.69 + 15i across c and −1.2 + 25i along c.", "The remaining notes are on the crystal's structure and ground state.", "The ground state's bands, in r²SCAN+rVV10, touch or overlap only slightly, and that functional can close a real gap."]}, "run_times": {"this_property": ["Our DFT code, r²SCAN+rVV10 single point with independent-particle optics (4 atoms, 256 k-points, 69 bands, k·p interpolation between the k-points): 25 s on 4 vCPUs (AMD EPYC)."]}}